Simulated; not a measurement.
{"property": "binding energies and charge levels of a defect pair", "host": "rhombohedral LaAlO₃", "formula": "LaAlO3", "space_group": "R-3c", "defect": "N on a site of O next to Sr on a site of La", "symbol": "N_O–Sr_La", "method": "The defects' values and the gaps are calculated by DFT, and not measured. The main ones are the hybrid HSE06's, with PBE0's and r²SCAN's beside them where those were obtained. The program is the DFT code, a plane-wave PAW code, at 420 eV, with one mean-value k-point in each supercell. In every functional the cell is held at r²SCAN's lattice, and the host's sites and the distances between them are r²SCAN's. At each charge r²SCAN relaxed many starts in the small cell (sites, bonds made or broken, spins and random moves), and the best of those in the main cell. HSE06 then relaxed the best few at the charges that might be stable, with further starts where a carrier might settle on one atom. PBE0, whose gap is wider, relaxed HSE06's lowest states again. Charged cells have Kumagai and Oba's correction (Phys. Rev. B 89, 195205), by our own code, with the static permittivity. Band edges are the perfect crystal's in the same functional, a hybrid's from a coarse mesh plus r²SCAN's change to a fine one, and they aren't shifted to the measured gap. A hybrid's band edges have the atoms where its own relaxed perfect supercell has them. As a check of the size, r²SCAN's lowest structures were relaxed again in the large cell. There is no spin–orbit coupling, dispersion term or vibrational energy. Each run's spin is collinear and fixed. Open shells with no net spin were tried only on dangling bonds in a covalent crystal, or where some moments had turned over by themselves. Holes on separate anions were mostly tried only with parallel spins, so their net spin is undecided.", "known_error": "Against 60 measured levels of pairs, most of them in Si and none a deep one in an oxide, this method's HSE06 missed by 0.09 eV on average and by at most 0.42, so close levels or spins may be in the wrong order, and 14 of the 60 came out metastable or at or beyond a band's edge. Against 18 measured binding energies HSE06 missed by 0.21 eV on average and by at most 0.74, nearly always binding too strongly. Other functionals' values weren't checked against measurements. Levels in wide-gap oxides and nitrides are probably less sure, since they move with the share of exact exchange. The large cell moved about 95% of r²SCAN's levels and bindings by 0.09 eV or less, though it tends to move a layered host's further. Searching 61 defects again, with three times the random moves, found a lower state in HSE06 for 5 of them, by 0.2 to 0.5 eV, and at 7 of 183 stable charges.", "definitions": "The two parts are nearest neighbours of their kinds of site, and an interstitial lies beside its partner or on an atom beside it. A binding energy is the separate parts' energy less the pair's, so it's positive where they attract. At a fixed charge the parts share it in the cheapest way that their counted states allow, which may leave a hole (h⁺) or an electron (e⁻) to the crystal. At a given Fermi level each has its own stable charge, and electrons come and go at that level. A neutral defect is the lowest of its neutral state and its charged ones with their carriers given to the crystal, at the band's edge or self-trapped. Each charge has the lowest sites, shape and spin that were found for it, so a level may join states on unlike sites. Levels are thermodynamic. Stable charges, structures and unlabelled values are HSE06's. A level at or just beyond an edge is of a localised state, and may lie inside the real gap, above all where HSE06's is too narrow. Another functional's values are for the same charges, from its own valence band, and may lie outside its own gap. They're left out where no such state was obtained in it, or its lowest isn't counted. A state isn't counted if a carrier has over 30% of its weight spread on the far half of the atoms, so shallow, hydrogen-like levels are missing, and such a donor or acceptor shows as charged across the gap. Nor is one in which the host breaks down at an extreme charge, by joining its anions with more holes than the parts bring or by further atoms leaving their sites, though most that have a milder charge's shape do count, as do most pairs with v_O at +2. Such states weren't searched in full. Where a note says that a state is so much lower as another defect, with its parts further apart or in a distorted cell, that is before any charge correction. A state's energy is its cell's less the perfect cell's, with its electrons exchanged at the valence band's top and no reservoir for its atoms. Its nearest atoms are in Å from its middle. An atom's moment is the spin in its share of the cell, which can be a neighbour's dangling bond's. A small v is a vacancy.", "notes_with_values_in_HSE06_unless_they_name_another_method": ["Some of these results are doubtful; see the notes after them."], "band_gap_eV": {"HSE06": 5.46, "PBE0": 6.2, "r2SCAN": 4.4}, "binding_energies": {"at_fixed_charge": [{"reaction": "N_O(+4) + Sr_La(+2) → N_O–Sr_La(+6)", "binding_eV": {"HSE06": 1.28, "PBE0": 1.3}}, {"reaction": "N_O(+4) + Sr_La(+1) → N_O–Sr_La(+5)", "binding_eV": {"HSE06": 1.26, "PBE0": 1.29}}, {"reaction": "N_O(+4) + Sr_La(-1) → N_O–Sr_La(+3)", "binding_eV": {"HSE06": 0.7, "PBE0": 0.69, "r2SCAN": 0.37}}, {"reaction": "N_O(+3) + Sr_La(-1) → N_O–Sr_La(+2)", "binding_eV": {"HSE06": 0.51, "PBE0": 0.51, "r2SCAN": 0.5, "r2SCAN_in_the_large_cell": 0.5}}, {"reaction": "N_O(+2) + Sr_La(-1) → N_O–Sr_La(+1)", "binding_eV": {"HSE06": 0.45, "PBE0": 0.45, "r2SCAN": 0.43, "r2SCAN_in_the_large_cell": 0.4}}, {"reaction": "N_O(0) + Sr_La(-1) → N_O–Sr_La(-1)", "binding_eV": {"HSE06": 0.01, "PBE0": 0.01, "r2SCAN": 0.01, "r2SCAN_in_the_large_cell": 0.01}}, {"reaction": "N_O(-1) + Sr_La(-1) → N_O–Sr_La(-2)", "binding_eV": {"HSE06": -0.22, "PBE0": -0.22, "r2SCAN": -0.21, "r2SCAN_in_the_large_cell": -0.22}}], "by_fermi_level_in_HSE06": [{"fermi_level": "the valence band's top", "reaction": "N_O(+4) + Sr_La(+1) → N_O–Sr_La(+6) + e⁻", "binding_eV": {"HSE06": 1.28}}, {"fermi_level": "mid-gap", "reaction": "N_O(-1) + Sr_La(-1) → N_O–Sr_La(-2)", "binding_eV": {"HSE06": -0.22}}, {"fermi_level": "the conduction band's bottom", "reaction": "N_O(-1) + Sr_La(-1) → N_O–Sr_La(-2)", "binding_eV": {"HSE06": -0.22}}], "between_neutral_defects_in_HSE06": {"binding_eV": {"HSE06": 1.29}, "with_their_carriers_in_the_crystal": []}, "further_apart_in_r2SCAN": {"charge": -2, "about": "Some pairings beyond nearest neighbours, on the nearest pair's kinds of site, each relaxed once at its spin, with no search. A negative energy means that it's bound more strongly.", "pairings": [{"sites_apart_Å": 4.56, "energy_above_the_nearest_pair_eV": {"r2SCAN": -0.08}}, {"sites_apart_Å": 4.64, "energy_above_the_nearest_pair_eV": {"r2SCAN": -0.09}}, {"sites_apart_Å": 4.65, "energy_above_the_nearest_pair_eV": {"r2SCAN": -0.09}}, {"sites_apart_Å": 4.74, "energy_above_the_nearest_pair_eV": {"r2SCAN": -0.09}}]}}, "stable_charges_in_HSE06": [6, 5, 3, 2, 1, -1, -2], "charge_transition_levels": [{"transition": "(+6/+5)", "above_valence_band_eV": {"HSE06": 0.02, "PBE0": 0.39, "r2SCAN": -0.61, "r2SCAN_in_the_large_cell": -0.54}, "below_conduction_band_in_HSE06_eV": 5.44}, {"transition": "(+5/+3)", "above_valence_band_eV": {"HSE06": 0.45, "PBE0": 0.83, "r2SCAN": -0.47, "r2SCAN_in_the_large_cell": -0.5}, "below_conduction_band_in_HSE06_eV": 5.02}, {"transition": "(+3/+2)", "above_valence_band_eV": {"HSE06": 0.68, "PBE0": 1.06, "r2SCAN": -0.08, "r2SCAN_in_the_large_cell": 0.0}, "below_conduction_band_in_HSE06_eV": 4.78}, {"transition": "(+2/+1)", "above_valence_band_eV": {"HSE06": 1.41, "PBE0": 1.78, "r2SCAN": 0.44, "r2SCAN_in_the_large_cell": 0.52}, "below_conduction_band_in_HSE06_eV": 4.06}, {"transition": "(+1/-1)", "above_valence_band_eV": {"HSE06": 1.54, "PBE0": 1.92, "r2SCAN": 0.65, "r2SCAN_in_the_large_cell": 0.67}, "below_conduction_band_in_HSE06_eV": 3.92}, {"transition": "(-1/-2)", "above_valence_band_eV": {"HSE06": 2.18, "PBE0": 2.57, "r2SCAN": 1.49, "r2SCAN_in_the_large_cell": 1.49}, "below_conduction_band_in_HSE06_eV": 3.29}], "levels_of_metastable_charges_between": [{"transition": "(+5/+4)", "above_valence_band_eV": {"HSE06": 0.55}, "below_conduction_band_in_HSE06_eV": 4.91}, {"transition": "(+4/+3)", "above_valence_band_eV": {"HSE06": 0.34}, "below_conduction_band_in_HSE06_eV": 5.12}, {"transition": "(+1/0)", "above_valence_band_eV": {"HSE06": 1.58, "PBE0": 1.96, "r2SCAN": 0.46, "r2SCAN_in_the_large_cell": 0.53}, "below_conduction_band_in_HSE06_eV": 3.88}, {"transition": "(0/-1)", "above_valence_band_eV": {"HSE06": 1.49, "PBE0": 1.88, "r2SCAN": 0.83, "r2SCAN_in_the_large_cell": 0.81}, "below_conduction_band_in_HSE06_eV": 3.97}], "parts_alone": {"N_O": {"stable_charges_in_HSE06": [4, 3, 0, -1], "charge_transition_levels": [{"transition": "(+4/+3)", "above_valence_band_eV": {"HSE06": 0.5, "PBE0": 0.88, "r2SCAN": 0.05}, "below_conduction_band_in_HSE06_eV": 4.97}, {"transition": "(+3/0)", "above_valence_band_eV": {"HSE06": 1.33, "PBE0": 1.71, "r2SCAN": 0.42, "r2SCAN_in_the_large_cell": 0.46}, "below_conduction_band_in_HSE06_eV": 4.13}, {"transition": "(0/-1)", "above_valence_band_eV": {"HSE06": 1.95, "PBE0": 2.34, "r2SCAN": 1.26, "r2SCAN_in_the_large_cell": 1.26}, "below_conduction_band_in_HSE06_eV": 3.52}], "levels_of_metastable_charges_between": [{"transition": "(+3/+2)", "above_valence_band_eV": {"HSE06": 1.35, "PBE0": 1.72, "r2SCAN": 0.37, "r2SCAN_in_the_large_cell": 0.42}, "below_conduction_band_in_HSE06_eV": 4.12}, {"transition": "(+2/+1)", "above_valence_band_eV": {"HSE06": 1.39, "PBE0": 1.76, "r2SCAN": 0.25, "r2SCAN_in_the_large_cell": 0.31}, "below_conduction_band_in_HSE06_eV": 4.08}, {"transition": "(+1/0)", "above_valence_band_eV": {"HSE06": 1.26, "PBE0": 1.64, "r2SCAN": 0.63, "r2SCAN_in_the_large_cell": 0.63}, "below_conduction_band_in_HSE06_eV": 4.21}]}, "Sr_La": {"stable_charges_in_HSE06": [1, 0, -1], "charge_transition_levels": [{"transition": "(+1/0)", "above_valence_band_eV": {"HSE06": 0.11, "PBE0": 0.47}, "below_conduction_band_in_HSE06_eV": 5.36}, {"transition": "(0/-1)", "above_valence_band_eV": {"HSE06": 0.22, "PBE0": 0.58}, "below_conduction_band_in_HSE06_eV": 5.24}]}}, "states": [{"method": "HSE06", "charge": 6, "stable_for_fermi_levels_eV": [0.0, 0.02], "net_spin_μB": 0, "structure": "One N lies between the sites, with 3 O at 1.23 to 1.24 Å, 1 Sr at 2.52 Å and 1 La at 2.62 Å. One Sr lies 0.49 Å from a 12-fold site of La, with 10 O at 2.32 to 2.98 Å, 1 N at 2.52 Å and 1 Al at 2.97 Å. A 6-fold site of O is empty, 3.83 Å from the N and 2.71 Å from the Sr. Those two atoms are 2.52 Å apart. Of the host's other atoms, these have drawn apart: Al–O from 1.90 to 2.70 Å, Al–O from 1.90 to 2.57 Å and O–Al from 1.90 to 2.51 Å.", "energy_eV": {"HSE06": 2892.827}, "of_which_Kumagai_Oba_correction_eV": 1.945, "nearest_atoms": ["N -1.45 1.29 0.28", "Sr 0.16 -0.48 1.08", "O -1.46 2.30 1.00", "O -0.68 1.26 -0.69", "O -2.23 0.36 0.57", "O 1.07 0.57 -2.71", "Al 2.71 -1.83 -0.16", "Al -0.38 -0.37 -2.65", "O 1.28 -2.49 0.84", "O 1.25 0.52 3.00", "O -0.21 -1.79 3.10", "O 2.59 -0.17 0.68", "Al -3.01 1.44 2.21", "O 3.79 -1.04 -1.45", "Al 0.07 3.21 -0.28", "O 2.35 -3.18 -1.38", "O -1.29 -1.23 -1.41", "La -3.18 1.50 -1.68", "O -1.50 -2.50 0.85", "La 2.71 1.45 -1.32", "O 0.08 -1.71 -3.66", "La 2.60 -1.75 -3.60", "O -4.07 2.09 0.82", "O -1.45 3.62 -1.27", "O -1.53 0.66 3.01", "O 1.17 2.18 0.78"], "next_state_found": {"method": "HSE06", "higher_by_eV": {"HSE06": 0.2}, "net_spin_μB": 0, "structure": "One N lies between the sites, with 2 O at 1.24 to 1.25 Å, 1 Sr at 2.39 Å and 1 La at 2.49 Å. One Sr lies 0.46 Å from a 12-fold site of La, with 10 O at 2.35 to 2.98 Å, 1 N at 2.39 Å and 1 Al at 3.03 Å. A 6-fold site of O is empty, 2.07 Å from the N and 3.00 Å from the Sr. Those two atoms are 2.39 Å apart. Of the host's other atoms, these have drawn together: O–O from 2.68 to 1.50 Å. Of the host's other atoms, these have drawn apart: Al–O from 1.90 to 2.65 Å and Al–O from 1.90 to 2.62 Å."}}, {"method": "HSE06", "charge": 5, "stable_for_fermi_levels_eV": [0.02, 0.45], "net_spin_μB": 1, "structure": "One N lies between the sites, with 3 O at 1.30 to 1.31 Å, 1 La at 2.44 Å and 1 Sr at 2.59 Å. One Sr lies 0.41 Å from a 12-fold site of La, with 10 O at 2.37 to 3.00 Å, 1 N at 2.59 Å and 1 Al at 3.02 Å. A 6-fold site of O is empty, 3.90 Å from the N and 2.72 Å from the Sr. Those two atoms are 2.59 Å apart. Of the host's other atoms, these have drawn apart: Al–O from 1.90 to 2.62 Å and Al–O from 1.90 to 2.50 Å. Its largest moments, in μB, are 0.41 on N, 0.18 on O, 0.17 on O and 0.15 on O.", "energy_eV": {"HSE06": 2892.846}, "of_which_Kumagai_Oba_correction_eV": 1.242, "nearest_atoms": ["N -1.51 1.30 0.22", "Sr 0.17 -0.45 1.10", "O -1.38 2.27 1.07", "O -0.57 1.20 -0.68", "O -2.18 0.26 0.66", "O 1.15 0.54 -2.73", "Al 2.76 -1.87 -0.12", "Al -0.32 -0.38 -2.59", "O 1.32 -2.50 0.89", "Al -2.90 1.39 2.20", "O 1.30 0.49 3.04", "La -3.11 1.45 -1.62", "Al 0.08 3.11 -0.21", "O -0.17 -1.82 3.14", "O 3.83 -1.07 -1.42", "O 2.65 -0.21 0.73", "O 2.38 -3.21 -1.34", "O -1.26 -1.27 -1.40", "O -1.44 -2.56 0.86", "La 2.75 1.41 -1.27", "O -4.04 2.07 0.85", "O 0.14 -1.76 -3.60", "O -1.42 3.63 -1.22", "La 2.65 -1.78 -3.56", "O -1.47 0.63 3.13", "O 1.29 2.16 0.83"], "next_state_found": {"method": "HSE06", "higher_by_eV": {"HSE06": 0.02}, "net_spin_μB": 1, "structure": "One N lies 0.95 Å from a 6-fold site of O, with 3 O at 1.30 to 1.31 Å, 1 La at 2.44 Å and 1 Sr at 2.59 Å. One Sr lies 0.42 Å from a 12-fold site of La, with 10 O at 2.37 to 3.01 Å, 1 N at 2.59 Å and 1 Al at 3.01 Å. A 6-fold site of O is empty, 3.78 Å from the N and 2.57 Å from the Sr. Those two atoms are 2.59 Å apart. Of the host's other atoms, these have drawn apart: Al–O from 1.90 to 2.51 Å, O–La from 2.52 to 3.30 Å, O–Al from 1.90 to 2.62 Å and O–La from 2.52 to 3.41 Å. Its largest moments, in μB, are 0.41 on N, 0.18 on O, 0.17 on O and 0.15 on O."}}, {"method": "HSE06", "charge": 4, "stable_for_fermi_levels_eV": null, "net_spin_μB": 0, "structure": "One N lies between the sites, with 3 O at 1.37 to 1.41 Å, 1 La at 2.28 Å and 1 Sr at 2.67 Å. One Sr lies 0.38 Å from a 12-fold site of La, with 10 O at 2.41 to 2.97 Å, 1 N at 2.67 Å and 1 Al at 3.06 Å. A 6-fold site of O is empty, 3.82 Å from the N and 2.58 Å from the Sr. Those two atoms are 2.67 Å apart. Of the host's other atoms, these have drawn apart: O–La from 2.52 to 3.31 Å, O–Al from 1.90 to 2.52 Å and O–La from 2.52 to 3.39 Å.", "energy_eV": {"HSE06": 2893.395}, "of_which_Kumagai_Oba_correction_eV": 0.702}, {"method": "HSE06", "charge": 3, "stable_for_fermi_levels_eV": [0.45, 0.68], "net_spin_μB": 1, "structure": "One N lies between the sites, with 2 O at 1.30 to 1.39 Å, 1 Al at 2.03 Å, 1 La at 2.47 Å and 1 Sr at 2.61 Å. One Sr lies on a 12-fold site of La, with 11 O at 2.51 to 3.02 Å and 1 N at 2.61 Å. A 6-fold site of O is empty, 1.54 Å from the N and 2.67 Å from the Sr. Those two atoms are 2.61 Å apart. Of the host's other atoms, these have drawn apart: Al–O from 1.90 to 2.77 Å. Its largest moments, in μB, are 0.53 on N, 0.21 on O and 0.13 on O.", "energy_eV": {"HSE06": 2893.738}, "of_which_Kumagai_Oba_correction_eV": 0.46, "nearest_atoms": ["N 0.46 -0.35 -0.96", "Sr -0.92 1.32 0.51", "O 0.63 0.65 -1.78", "O 1.29 -1.39 -1.35", "Al 2.42 -0.20 -0.46", "Al -0.94 -1.98 1.64", "La -1.10 -2.04 -1.85", "O 0.69 -2.43 2.47", "O -3.43 1.20 0.46", "O 0.51 3.41 0.40", "O -0.88 -0.36 2.55", "O -2.09 2.11 2.66", "O -0.62 -3.33 0.39", "O -2.20 -1.27 0.46", "O 3.10 -1.39 0.54", "O -2.22 3.66 0.44", "O 2.10 1.17 0.52", "O 0.65 1.88 2.68", "O -2.10 0.31 -1.78", "O -1.00 2.80 -1.82", "La 1.91 -0.29 2.78", "Al -0.94 1.26 -2.91", "La 1.88 -3.57 0.50", "Al -3.47 2.75 1.53", "O -0.63 -0.34 -3.88", "O 3.44 0.24 -1.74"], "next_state_found": {"method": "HSE06", "higher_by_eV": {"HSE06": 3.17}, "net_spin_μB": 1, "structure": "One N lies between the sites, with 3 O at 1.37 to 1.41 Å, 1 La at 2.28 Å and 1 Sr at 2.67 Å. One Sr lies 0.39 Å from a 12-fold site of La, with 10 O at 2.43 to 2.99 Å, 1 N at 2.67 Å and 1 Al at 3.05 Å. A 6-fold site of O is empty, 3.79 Å from the N and 2.51 Å from the Sr. Those two atoms are 2.67 Å apart. Of the host's other atoms, these have drawn apart: O–La from 2.52 to 3.38 Å. Its largest moments, in μB, are 0.19 on Al and 0.19 on Al."}}, {"method": "HSE06", "charge": 2, "stable_for_fermi_levels_eV": [0.68, 1.41], "net_spin_μB": 0, "structure": "One N lies between the sites, with 2 O at 1.43 to 1.48 Å, 1 Al at 1.83 Å, 1 La at 2.41 Å and 1 Sr at 2.63 Å. One Sr lies on a 12-fold site of La, with 11 O at 2.53 to 3.07 Å and 1 N at 2.63 Å. A 6-fold site of O is empty, 1.39 Å from the N and 2.62 Å from the Sr. Those two atoms are 2.63 Å apart. Of the host's other atoms, these have drawn apart: Al–O from 1.90 to 2.53 Å.", "energy_eV": {"HSE06": 2894.421}, "of_which_Kumagai_Oba_correction_eV": 0.149, "nearest_atoms": ["N 0.51 -0.43 -0.87", "Sr -0.92 1.34 0.45", "O 0.57 0.69 -1.76", "O 1.30 -1.48 -1.54", "Al 2.27 -0.12 -0.51", "Al -0.98 -1.92 1.61", "La -1.07 -1.95 -1.87", "O 0.64 -2.37 2.45", "O -3.45 1.27 0.42", "O 0.47 3.48 0.39", "O -0.93 -0.31 2.54", "O -0.64 -3.27 0.36", "O -2.13 2.17 2.63", "O 3.03 -1.28 0.52", "O -2.25 -1.21 0.45", "O -1.04 2.85 -1.82", "O 0.61 1.92 2.63", "O -2.26 3.73 0.43", "O 2.15 1.31 0.47", "O -2.15 0.36 -1.81", "La 1.88 -0.23 2.74", "La 1.84 -3.48 0.45", "Al -0.93 1.28 -2.89", "O 3.38 0.30 -1.76", "Al -3.51 2.81 1.51", "Al -0.84 4.35 -0.67"], "next_state_found": {"method": "HSE06", "higher_by_eV": {"HSE06": 0.06}, "net_spin_μB": 0, "structure": "One Sr lies on a 12-fold site of La, with 11 O at 2.53 to 3.05 Å and 1 N at 2.64 Å. One N lies between the sites, with 2 O at 1.43 to 1.48 Å, 1 Al at 1.83 Å, 1 La at 2.40 Å and 1 Sr at 2.64 Å. A 6-fold site of O is empty, 2.62 Å from the Sr and 1.40 Å from the N. Those two atoms are 2.64 Å apart. Of the host's other atoms, these have drawn apart: O–Al from 1.90 to 2.52 Å."}}, {"method": "HSE06", "charge": 1, "stable_for_fermi_levels_eV": [1.41, 1.54], "net_spin_μB": 1, "structure": "One O lies between the sites, with 1 N at 1.38 Å, 1 Al at 1.86 Å, 1 Sr at 2.36 Å and 1 La at 2.46 Å. One N lies on a 6-fold site of O, with 1 O at 1.38 Å, 2 Al at 2.00 to 2.04 Å, 2 La at 2.73 to 2.83 Å and 1 Sr at 2.83 Å. One Sr lies on a 12-fold site of La, with 10 O at 2.36 to 2.94 Å, 1 N at 2.83 Å and 1 Al at 3.05 Å. A 6-fold site of O is empty, 1.18 Å from the O, 2.52 Å from the N and 2.76 Å from the Sr. Its largest moments, in μB, are 0.67 on N and 0.21 on O.", "energy_eV": {"HSE06": 2895.828}, "of_which_Kumagai_Oba_correction_eV": -0.004, "nearest_atoms": ["O 0.49 -0.04 0.23", "N -0.03 0.57 1.34", "Sr -1.61 -0.29 -0.84", "Al 1.44 1.55 0.40", "Al -1.42 -0.31 2.54", "Al 1.31 -1.96 -1.92", "La 1.34 -1.93 1.55", "O -2.72 -2.51 -0.70", "O 2.54 -0.78 -2.72", "O -2.80 -0.91 -2.94", "O 2.63 0.45 1.41", "O 2.62 -2.32 -0.63", "O -2.69 2.02 -0.76", "O 0.07 2.33 -0.66", "O 2.68 1.82 -0.86", "O -0.04 -1.12 -2.90", "O -4.25 -0.24 -0.75", "O -2.79 0.38 1.44", "O -1.19 1.33 -2.94", "O -1.21 -1.87 1.51", "O 0.04 -0.85 3.66", "La -1.42 2.93 1.43", "O 0.03 -2.73 -0.82", "O -1.50 1.31 3.55", "La 1.28 1.36 -2.99", "La 1.35 1.33 3.70"], "next_state_found": {"method": "HSE06", "higher_by_eV": {"HSE06": 0.03}, "net_spin_μB": 1, "structure": "One O lies between the sites, with 1 N at 1.38 Å, 1 Al at 1.86 Å, 1 Sr at 2.37 Å and 1 La at 2.45 Å. One N lies on a 6-fold site of O, with 1 O at 1.38 Å, 2 Al at 1.99 to 2.04 Å and 3 La at 2.75 to 2.83 Å. One Sr lies on a 12-fold site of La, with 10 O at 2.37 to 2.91 Å, 1 N at 2.86 Å and 1 Al at 3.06 Å. A 6-fold site of O is empty, 1.20 Å from the O, 2.52 Å from the N and 2.92 Å from the Sr. Its largest moments, in μB, are 0.66 on N and 0.20 on O."}}, {"method": "HSE06", "charge": 0, "stable_for_fermi_levels_eV": null, "net_spin_μB": 2, "structure": "One Sr lies on a 12-fold site of La, with 11 O at 2.56 to 2.90 Å and 1 N at 2.63 Å. One N lies on a 6-fold site of O, with 2 Al at 1.98 Å, 1 Sr at 2.63 Å and 1 La at 2.78 Å. Those two atoms are 2.63 Å apart. Its largest moments, in μB, are 1.57 on N.", "energy_eV": {"HSE06": 2897.412}, "of_which_Kumagai_Oba_correction_eV": 0}, {"method": "HSE06", "charge": -1, "stable_for_fermi_levels_eV": [1.54, 2.18], "net_spin_μB": 1, "structure": "One N lies on a 6-fold site of O, with 2 Al at 1.94 Å, 1 Sr at 2.59 Å and 2 La at 2.64 to 2.66 Å. One Sr lies on a 12-fold site of La, with 11 O at 2.55 to 2.94 Å and 1 N at 2.59 Å. Those two atoms are 2.59 Å apart. Its largest moments, in μB, are 0.82 on N.", "energy_eV": {"HSE06": 2898.907}, "of_which_Kumagai_Oba_correction_eV": 0.133, "nearest_atoms": ["N 0.01 0.75 -1.05", "Sr -0.01 -0.75 1.05", "Al -0.01 -0.76 -2.27", "Al -0.01 2.41 -0.05", "O -1.30 -2.94 1.03", "O 1.28 0.03 3.12", "La 2.64 0.82 -1.16", "La -2.65 0.83 -1.17", "O 1.41 0.10 -3.24", "O 1.24 3.12 -1.32", "O -1.45 -0.09 3.22", "O -1.27 0.22 -3.36", "O 2.68 -0.61 0.86", "O -1.44 3.02 -1.19", "O 1.43 -3.04 1.14", "O -2.74 -0.61 0.86", "O -1.30 1.71 1.17", "O -1.45 -1.59 -1.34", "O 1.42 1.82 1.07", "O 1.28 -1.71 -1.24", "O 0.01 -2.38 3.35", "La -0.01 2.40 -3.38", "Al -0.01 -0.71 4.29", "Al -0.01 -3.81 2.10", "Al 2.67 -2.27 -0.08", "Al 2.67 0.83 2.11"]}, {"method": "HSE06", "charge": -2, "stable_for_fermi_levels_eV": [2.18, 5.46], "net_spin_μB": 0, "structure": "One N lies on a 6-fold site of O, with 2 Al at 1.90 Å and 3 La at 2.42 to 2.62 Å. One Sr lies on a 12-fold site of La, with 11 O at 2.57 to 2.93 Å and 1 N at 2.83 Å. Those two atoms are 2.83 Å apart.", "energy_eV": {"HSE06": 2901.083}, "of_which_Kumagai_Oba_correction_eV": 0.39, "nearest_atoms": ["N 0.02 0.82 -1.15", "Sr -0.02 -0.82 1.15", "Al -0.02 2.24 0.10", "Al -0.02 -0.84 -2.08", "La -0.02 2.21 -3.13", "La 2.55 0.69 -0.97", "O -1.31 1.40 1.23", "O 1.26 -1.69 -0.94", "O 0.03 -2.33 3.29", "La -2.59 0.70 -0.97", "O 2.65 -0.93 1.31", "O -1.29 -3.22 1.07", "O -1.28 -0.13 -3.37", "O -1.50 -1.52 -1.05", "O 1.24 3.28 -0.96", "O 1.43 -0.29 -3.25", "O -1.47 3.12 -0.84", "O 1.25 0.12 3.42", "O -2.78 -0.93 1.31", "O 1.45 1.55 1.12", "O -1.48 -0.06 3.52", "O 1.43 -3.36 1.19", "Al 2.66 -2.39 0.09", "Al -2.70 -2.40 0.10", "Al -2.70 0.71 2.28", "Al 2.66 0.71 2.29"]}], "search": {"charges_tried": [-4, -3, -2, -1, 0, 1, 2, 3, 4, 5, 6, 7, 8], "r2SCAN_relaxations_in_the_small_cell": 724, "r2SCAN_relaxations_in_the_main_cell": 76, "HSE06_relaxations": 34}, "host_crystal": {"lattice": "relaxed in r²SCAN", "primitive_cell_Å": ["-2.6840 1.5496 4.3700", "-2.6840 -1.5496 -4.3700", "0.0000 -3.0992 4.3700"], "atoms_Å": ["La -2.6840 -1.5496 -1.0925", "La -2.6840 -1.5496 5.4625", "Al 0.0000 0.0000 0.0000", "Al -2.6840 -1.5496 2.1850", "O -2.8458 0.0000 3.2775", "O -2.5221 -3.0992 1.0925", "O -3.9450 -2.4646 3.2775", "O -1.4229 -0.6346 1.0925", "O -1.2610 -2.1842 3.2775", "O -4.1069 -0.9150 1.0925"], "static_permittivity_in_r2SCAN_xx_yy_zz": [25.7, 25.7, 28.8], "supercells": {"small": {"atoms": 80, "nearest_image_Å": 10.7}, "main": {"atoms": 160, "nearest_image_Å": 13.1, "matrix": [[-1, 1, -1], [-1, 1, 3], [3, 1, -1]], "k_point": [0.23, -0.23, -0.25]}, "large": {"atoms": 330, "nearest_image_Å": 16.1}}}, "notes_on_the_results": {"notes_with_values_in_HSE06_unless_they_name_another_method": ["N_O–Sr_La(+6) moves, in r²SCAN, by -0.21 eV in the large cell, so its energy isn't converged with the size.", "N_O–Sr_La(+6) fits a point charge poorly, so its correction may be off by 0.3 eV, by a rough estimate.", "N_O–Sr_La(+5) fits a point charge poorly, so its correction may be off by 0.2 eV, by a rough estimate.", "N_O–Sr_La(+3) was, in r²SCAN, 0.37 eV lower in a cell that had distorted as a whole (0.46 eV with the charge correction), which isn't counted.", "N_O–Sr_La(+1) has more of the host's atoms off their sites than at -2, so its further carriers may be held by the rearranged host as much as by the defect.", "N_O(+4) was, in HSE06, 0.27 eV lower in a cell that had distorted as a whole, which isn't counted.", "N_O(+2) has more of the host's atoms off their sites than at -1, so its further carriers may be held by the rearranged host as much as by the defect."]}, "run_times": ["search of many r²SCAN relaxations, four at a time, in the small cell, 15 runs (80 atoms): 467 to 2,202 s each on 16 vCPUs (AMD EPYC).", "r²SCAN relaxation, in the main cell, 81 runs: 46 to 549 s each on 8 vCPUs (AMD EPYC, Intel Xeon).", "HSE06 band edges, in the primitive cell (10 atoms): 12 s on 32 vCPUs (AMD EPYC).", "r²SCAN band edges, in the primitive cell, 2 runs (10 atoms): 6 to 11 s each on 32 vCPUs (AMD EPYC).", "HSE06 relaxation, in the main cell, 35 runs: 6 to 23 s each on one H100.", "r²SCAN relaxation, in the large cell, 9 runs: 5 to 18 s each on one H100.", "PBE0 relaxation, in the main cell, 9 runs: 6 to 14 s each on one H100.", "PBE0 band edges, in the primitive cell (10 atoms): 12 s on 32 vCPUs (AMD EPYC).", "HSE06 band edges, in the primitive cell (10 atoms): 35 s on 16 vCPUs (Intel Xeon).", "PBE0 band edges, in the primitive cell (10 atoms): 26 s on 16 vCPUs (Intel Xeon)."]}